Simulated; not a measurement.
{"formula": "Zn2B2O5", "space_group": "P-1", "property": "relaxed structure and formation energy", "method": {"name": "r²SCAN", "program": "dft", "known_error": "On oxides and halides in our tests, it missed measured formation enthalpies by 0.07 eV per atom and volumes by 1% on average. Its competing phases and elements may have used one too. Put on one zero, their energies agreed within 0.13 meV per atom in nine of ten, but about one magnetic run in fifty ended in another state."}, "notes": ["A learned potential took the relaxation's first steps, and DFT finished it. No distortion of lower symmetry was looked for, except any that an order of spins or orbitals brings, so the crystal may be unstable against one.", "The hull is built from a list of measured and predicted phases of these elements, in the same method. Most of those were relaxed by a learned potential and then loosely by DFT, which in a few left the potential's cell as it was.", "A label such as Zn1 counts that element's sites, in the structure's order.", "The formation energy is relative to hcp Zn, α-rhombohedral B and O₂ molecules.", "Our list of phases has no other structure of this formula, so none was compared.", "The gap in r²SCAN is typically 20 to 30% too narrow, by our tests."], "values": {"formation_energy_eV_per_atom": -2.156, "energy_above_hull_meV_per_atom": 53, "cohesive_energy_eV_per_atom": 5.44, "band_gap_eV": 4.4, "gap_is_direct": false, "least_direct_gap_eV": 4.46, "density_g_per_cm3": 4.45, "volume_Å3_per_atom": 9.63, "magnetic_order": "none", "dimensions_of_bonding": 3, "is_polar": false, "nearest_neighbours_Å": {"B–O": 1.35, "Zn–O": 1.96}, "neighbours": {"Zn1 and Zn2": "6 O at 1.96 to 2.42 Å [ZnO₆ octahedron, uneven bonds, angles 60 to 113°]", "B1 and B2": "3 O at 1.35 to 1.42 Å", "O1 and O4": "1 B at 1.35 to 1.37 Å and 3 Zn at 2.00 to 2.42 Å", "O2": "1 B at 1.35 Å and 2 Zn at 1.96 and 2.01 Å", "O3": "1 B at 1.36 Å and 3 Zn (1 at 2.06, 1 at 2.12 and 1 at 2.16 Å)", "O5": "2 B at 1.41 and 1.42 Å (136° apart) and 1 Zn at 2.18 Å"}, "shortest_distances_of_other_pairs_Å": {"Zn–B": 2.68, "Zn–Zn": 3.16}, "lowest_mixture_of_other_formulas": [{"formula": "Zn4B6O13", "space_group": "I-43m", "share_of_atoms": 0.852, "formation_energy_eV_per_atom": -2.308, "structure_is_from": "the Materials Project"}, {"formula": "ZnO", "space_group": "P6_3mc", "share_of_atoms": 0.148, "formation_energy_eV_per_atom": -1.636, "structure_is_from": "the Materials Project"}], "energy_above_that_mixture_meV_per_atom": 53}, "structure": {"cell": {"a": 3.157, "b": 6.106, "c": 9.281, "alpha": 103.92, "beta": 90.57, "gamma": 92.78}, "sites": [["Zn", "2i", 0.2348, 0.3642, 0.0989], ["Zn", "2i", 0.2522, 0.7832, 0.6375], ["B", "2i", 0.3218, 0.3181, 0.6441], ["B", "2i", 0.3172, 0.8797, 0.1695], ["O", "2i", 0.1805, 0.0886, 0.1791], ["O", "2i", 0.2483, 0.275, 0.4961], ["O", "2i", 0.2621, 0.6946, 0.0534], ["O", "2i", 0.2757, 0.5235, 0.7395], ["O", "2i", 0.4657, 0.1392, 0.6996]], "relaxed_in": "r²SCAN", "before_relaxation": {"source": "a guess, made by putting other elements into another crystal's structure, and relaxing or resizing it with learned potentials", "space_group": "P-1", "cell": {"a": 3.152, "b": 6.154, "c": 9.257, "alpha": 104.42, "beta": 90.91, "gamma": 91.97}, "sites": [["Zn", "2i", 0.2346, 0.3648, 0.0987], ["Zn", "2i", 0.2532, 0.7802, 0.6401], ["B", "2i", 0.318, 0.317, 0.6437], ["B", "2i", 0.3223, 0.8804, 0.1701], ["O", "2i", 0.1901, 0.0898, 0.179], ["O", "2i", 0.2478, 0.277, 0.4952], ["O", "2i", 0.2601, 0.6952, 0.0541], ["O", "2i", 0.2732, 0.5221, 0.7408], ["O", "2i", 0.4557, 0.1375, 0.6992]]}}, "notes_on_the_results": {"notes": ["Through its 6 O, Zn1 shares edges with 6 Zn, and corners with 6 B. Through its 6 O, Zn2 shares edges with 4 Zn and 1 B, and corners with 5 B. Through its 3 O, B1 shares corners with 6 Zn and 1 B (B–O–B 136°). Through its 3 O, B2 shares an edge with 1 Zn, and corners with 5 Zn and 1 B (B–O–B 136°).", "The relaxed crystal is itself among the listed phases, one built by analogy with a form of Mg₂B₂O₅.", "No moments survive from a start with parallel spins.", "The band gap is indirect, from a point near k = (0.12, 0.14, −0.26) to Γ. The least direct gap lies at Γ. Here k is in the reciprocal axes of the conventional cell."]}, "run_times": {"relaxation_and_ground_state": ["The learned potential PET-MAD, first guess at the structure, which DFT may not use (18 atoms): 15 s on 4 vCPUs (AMD EPYC).", "r²SCAN single point, 2 runs (18 atoms): 9 s (60 k-points, spin-polarised) and 11 s (240 k-points) on 16 vCPUs (AMD EPYC).", "r²SCAN relaxation (18 atoms, 60 k-points, 6 steps): 10 s on 16 vCPUs (AMD EPYC).", "r²SCAN single point with band energies, 2 runs (18 atoms, 60 k-points): 6 s (bands at 67 k-points) and 9 s (bands at 201 k-points) on 16 vCPUs (AMD EPYC).", "r²SCAN single point with band energies (18 atoms, 60 k-points, bands at 15 k-points): 10 s on 4 vCPUs (AMD EPYC).", "Together these used 14 vCPU-minutes."]}}